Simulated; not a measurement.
{"formula": "YCl3", "space_group": "C2/m", "property": "orbital make-up of the electronic states", "method": {"name": "r²SCAN+rVV10, with Löwdin's projections of the states", "program": "our DFT code", "known_error": "In our tests on 61 crystals, our DFT code and VASP agreed within 0.05 eV on a centre and 1 point on a share nine times in ten, but another choice of orbitals often changes a share by 10 to 60% of itself, and typically moves a centre by 0.1 eV, or by 0.3 for an early metal's d and 0.7 for a metal's p."}, "notes": ["Our DFT code projects the states on free atoms' orbitals, made orthogonal by Löwdin's method, and our own script averages over energy, so counts and shares are approximate.", "A shell's centre is the mean energy of the middle 80% of its filled states, over all its element's atoms, and its marks are the means around their 10% and 90% points. Its count includes its share of the bonds, so a formally empty shell has one too.", "Energies are from the valence-band top, and states are counted down to −17 eV. A shell may have gaps between its marks, so its centre is a mean and needn't be a level. Weight in a distant band can pull a mark far out, and the centre too.", "The shares of the highest filled and the lowest empty state are means over any states that are degenerate with them. Those within 0.3 eV can differ, since a flatter band nearby can outweigh that state.", "The rest of the states lies in shells that aren't named, such as most elements' outer s, or in no orbital, as between the atoms. Most metals' empty p shells aren't projected on, so their neighbours' counts and shares take in part of that weight.", "The d shell of Y is wide enough to take in part of the neighbours' states, so its weight in the filled states can be too high.", "The remaining notes are on the crystal's structure and ground state.", "A real form can lie above another if it is made at high pressure or temperature. DFT can also misrank two forms, as r²SCAN puts rutile above anatase, and hcp Co above bcc.", "The gap of a halide in r²SCAN+rVV10 is typically 25 to 35% too narrow, by our tests."], "values": {"filled_shells": {"Y 4d": {"electrons_per_atom": 1.6, "centre_eV": null, "lower_mark_eV": null, "upper_mark_eV": -0.9}, "Cl 3p": {"electrons_per_atom": 5.4, "centre_eV": -1.18, "lower_mark_eV": -2.2, "upper_mark_eV": -0.3}}, "shares_within_0.3_eV_of_the_valence_band_top_percent": {"Cl 3p": 98, "Y 4d": 1, "the rest": 1}, "shares_within_0.3_eV_of_the_conduction_band_bottom_percent": {"Y 4d": 83, "Cl 3p": 11, "the rest": 6}, "shares_of_the_highest_filled_state_percent": {"Cl 3p": 99, "the rest": 1}, "shares_of_the_lowest_empty_state_percent": {"Y 4d": 80, "Cl 3p": 12, "the rest": 8}}, "structure": {"cell": {"a": 6.855, "b": 11.826, "c": 6.332, "beta": 110.98}, "sites": [["Y", "4g", 0, 0.1663, 0], ["Cl", "4i", 0.22, 0, 0.2527], ["Cl", "8j", 0.2408, 0.178, 0.755]], "relaxed_in": "r²SCAN+rVV10", "starting_structure": "a measured one from the Crystallography Open Database"}, "ground_state": {"method": "r²SCAN+rVV10", "program": "our DFT code", "energy_above_hull_meV_per_atom": 29, "magnetic_order": "none"}, "notes_on_the_results": {"notes": ["Part of Y 4d lies far down, among the s bands, which pull its lower mark down to −13.3 eV, and can pull its centre too, which comes out at −3.15 eV, so neither is given as a value.", "The remaining notes are on the crystal's structure and ground state.", "The crystal lies 29 meV per atom above another structure of this formula, one from our own calculations in space group Cmcm."]}, "run_times": {"this_property": ["Our DFT code, r²SCAN+rVV10 single point with density of states (8 atoms, 5×5×5 k-mesh, 10×10×10 k-mesh for the density of states): 15 s on 16 vCPUs (AMD EPYC)."]}}